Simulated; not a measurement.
{"formula": "Ag2GeO3", "space_group": "Cmc2_1", "property": "relaxed structure and formation energy", "method": {"name": "r²SCAN", "program": "dft", "known_error": "On oxides and halides in our tests, it missed measured formation enthalpies by 0.07 eV per atom and volumes by 1% on average. Its competing phases and elements may have used any of our builds. Put on one zero, their energies agreed within 0.13 meV per atom in nine of ten, but about one magnetic run in fifty ended in another state."}, "notes": ["A learned potential took the relaxation's first steps, and DFT finished it. No distortion of lower symmetry was looked for, except any that an order of spins or orbitals brings, so the crystal may be unstable against one.", "The hull is built from a list of measured and predicted phases of these elements, in the same method. Most of those were relaxed by a learned potential and then loosely by DFT, which in a few left the potential's cell as it was.", "In our tests the cohesive energies of 22 transition metals missed by 0.4 eV per atom on average, and a compound carries its elements' errors in proportion.", "A label such as O1 counts that element's sites, in the structure's order.", "The formation energy is relative to fcc Ag, diamond Ge and O₂ molecules.", "r²SCAN puts Cu's and Ag's filled d levels too high, so such a compound's gap is typically 0.8 to 1.5 eV too narrow, and can close."], "caution": "Some of these results are doubtful; see the notes after them.", "values": {"formation_energy_eV_per_atom": -0.951, "energy_above_hull_meV_per_atom": 41, "cohesive_energy_eV_per_atom": 3.97, "band_gap_eV": 0.3, "gap_is_direct": false, "least_direct_gap_eV": 0.54, "density_g_per_cm3": 6.52, "volume_Å3_per_atom": 14.27, "magnetic_order": "none", "dimensions_of_bonding": 3, "is_polar": true, "nearest_neighbours_Å": {"Ge–O": 1.73, "Ag–O": 2.28}, "neighbours": {"Ag": "4 O (3 at 2.28 to 2.36 and 1 at 2.69 Å) and 3 Ag (2 at 2.86 and 1 at 2.95 Å) [AgO₄, with angles of 87 to 135°; 1 more O at 3.14 Å]", "Ge": "4 O (2 at 1.73, 1 at 1.79 and 1 at 1.80 Å) [GeO₄ tetrahedron, angles 107 to 115°]", "O1": "2 Ge at 1.79 and 1.80 Å (125° apart) and 2 Ag at 2.69 Å", "O2": "1 Ge at 1.73 Å and 3 Ag (1 at 2.28, 1 at 2.33 and 1 at 2.36 Å)"}, "shortest_distances_of_other_pairs_Å": {"Ge–Ge": 3.19, "Ag–Ge": 3.41}, "lowest_mixture_of_other_formulas": [{"formula": "Ag4GeO4", "space_group": "P4_2/n", "share_of_atoms": 0.75, "formation_energy_eV_per_atom": -0.717, "structure_is_by_analogy": true}, {"formula": "GeO2", "space_group": "P4_2/mnm", "share_of_atoms": 0.25, "formation_energy_eV_per_atom": -1.818, "structure_is_from": "the Materials Project"}], "energy_above_that_mixture_meV_per_atom": 41}, "measured": ["Measured on Ag2GeO3 (phase not stated): band gap 1.8 eV."], "structure": {"cell": {"a": 9.841, "b": 6.78, "c": 5.134}, "sites": [["Ag", "8b", 0.1498, 0.093, 0], ["Ge", "4a", 0, 0.3605, 0.502], ["O", "4a", 0, 0.4026, 0.1563], ["O", "8b", 0.1485, 0.2372, 0.5809]], "relaxed_in": "r²SCAN", "before_relaxation": {"source": "a calculated one from the Open Quantum Materials Database", "space_group": "Cmc2_1", "cell": {"a": 9.898, "b": 6.791, "c": 5.162}, "sites": [["Ag", "8b", 0.1476, 0.097, 0], ["Ge", "4a", 0, 0.3581, 0.4962], ["O", "4a", 0, 0.402, 0.1488], ["O", "8b", 0.1496, 0.2355, 0.5743]]}}, "notes_on_the_results": {"notes": ["With a gap as narrow as this crystal's, r²SCAN can put the wrong valley lowest, as it does in Ge.", "Through its 4 O, Ag shares corners with 7 Ag (Ag–O–Ag 67 to 117°) and 5 Ge. Through its 4 O, Ge shares corners with 10 Ag and 2 Ge (Ge–O–Ge 125°).", "Another structure of this formula, one from the Materials Project in space group P2_12_12_1, lies 26 meV per atom below the crystal. That structure has a formation energy of −0.977 eV per atom and 14.3 Å³ per atom, and is listed with 24 atoms in its primitive cell. On its own mesh of k-points, that structure's gap is 0.4 eV in r²SCAN (a full calculation, which looks between those k-points, may find it up to 1 eV narrower, or closed). The Materials Project or the COD lists a sample in that space group.", "The Ag₄GeO₄ in the mixture lies 17 meV per atom below a measured form, which is in space group P-1 (COD 8103406).", "No lower state came from starting with parallel or opposed spins.", "The band gap is indirect, from a point near k = (1, 0.11, 0) to Γ. The least direct gap lies at Γ. Here k is in the reciprocal axes of the conventional cell."]}, "run_times": {"relaxation_and_ground_state": ["The learned potential PET-MAD, first guess at the structure, which DFT may not use (12 atoms): 12 s on 4 vCPUs (AMD EPYC).", "r²SCAN single point, 6 runs (12 atoms): from 9 s (72 k-points, light settings) to 26 s (256 k-points) on 4 vCPUs (AMD EPYC), summing to 94 s.", "r²SCAN relaxation (12 atoms, 96 k-points, 7 steps): 25 s on 4 vCPUs (AMD EPYC).", "r²SCAN single point with band energies (12 atoms, 144 k-points, bands at 136 k-points): 14 s on 16 vCPUs (AMD EPYC).", "r²SCAN single point with band energies (12 atoms, 144 k-points, bands at 11 k-points): 14 s on 4 vCPUs (AMD EPYC).", "Together these used 13 vCPU-minutes."]}}